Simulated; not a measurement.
{"formula": "K2PtH6", "space_group": "Fm-3m", "property": "elastic stiffness", "method": {"name": "r²SCAN, from the stresses under strains of about 1% with the atoms relaxed, at 0 K", "program": "dft", "known_error": "In our tests of r²SCAN on semiconductors and insulators without moments, the bulk modulus was typically 6% from the measured one (167 crystals), and the shear modulus 4%, mostly too high (57)."}, "notes": ["The constants are the independent ones, in Voigt's notation.", "The first three moduli are a polycrystal's, as Hill's means of Reuss's and Voigt's bounds, and they give the sound speeds and the Debye temperature. The hydrostatic bulk modulus is a single crystal's, in the limit of zero pressure. The minimum conductivity is Cahill's estimate of what vibrations alone would carry in the same solid fully disordered, at high temperature, and isn't the crystal's.", "An elastically stable crystal can still have unstable vibrations.", "The values leave out spin–orbit coupling.", "The remaining notes are on the crystal's structure and ground state.", "The gap in r²SCAN is typically 20 to 30% too narrow, by our tests.", "With spin–orbit coupling a gap in r²SCAN is usually too narrow, so it needn't be nearer the real one than the gap without."], "structure": {"cell": {"a": 8.114}, "sites": [["K", "8c", 0.25, 0.25, 0.25], ["Pt", "4a", 0, 0, 0], ["H", "24e", 0.2021, 0, 0]], "relaxed_in": "r²SCAN", "starting_structure": "a calculated one from the Materials Project"}, "values": {"bulk_modulus_GPa": 18.3, "shear_modulus_GPa": 10.0, "young_modulus_GPa": 25.3, "poisson_ratio": 0.27, "elastically_stable": true, "elastic_constants_GPa": {"C11": 30.8, "C12": 12.0, "C44": 10.4}, "density_g_per_cm3": 3.47, "hydrostatic_bulk_modulus_GPa": 18.3, "bulk_modulus_bounds_GPa": [18.3, 18.3], "shear_modulus_bounds_GPa": [10.0, 10.0], "universal_anisotropy_index": 0.01, "bulk_over_shear_modulus": 1.83, "young_moduli_along_x_y_z_GPa": [24.1, 24.1, 24.1], "linear_compressibilities_along_x_y_z_per_TPa": [18.2, 18.2, 18.2], "longitudinal_sound_speed_km_per_s": 3.02, "transverse_sound_speed_km_per_s": 1.7, "mean_sound_speed_km_per_s": 1.89, "debye_temperature_K": 229, "minimum_lattice_thermal_conductivity_W_per_m_K": 0.59}, "ground_state": {"method": "r²SCAN", "program": "dft", "energy_above_hull_meV_per_atom": 0, "magnetic_order": "none"}, "run_times": {"this_property": ["r²SCAN relaxation in a fixed cell for the elastic constants, 3 runs (9 atoms, 5×5×5 k-mesh): from 3 s (1 step) to 11 s (4 steps) on 4 vCPUs (Intel Xeon 6975P-C), summing to 21 s."]}}